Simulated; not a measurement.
{"step": "cyclo[C(CH2CH3)(SiI2)CHCHCHCH]* → (EtCp)* + SiI2*", "abbreviations": {"EtCp": "ethylcyclopentadienyl, C7H9"}, "face": "NiSi(111)", "about": "Part of a network of reactions for the thermal atomic layer deposition of NiSi on itself. The slab was cut from the crystal at rev-vdW-DF2's lattice (a = 5.156, b = 3.364, c = 5.600 Å), and is 8.2 Å thick, with its lowest 57% of atoms held and Ni and Si outermost. In rev-vdW-DF2 it had the lowest surface energy, by only 1 to 3%, of 39 endings of 9 low-index faces that aren't polar, each in its smallest cell, at chemical potentials midway between those of the film's equilibria with its two neighbouring solids. In rev-vdW-DF2's tests of this slab with Cl, CO and an adatom, a finer k-mesh than the energies' moved an energy of adsorption by up to 0.01 eV (0.8%), a wider cell (where the site was the same) by 0.009 eV (0.7%), and more held layers by 0.03 eV (2.3%), where the percentages are of those energies' mean size.", "method": "Plane-wave PAW DFT in our DFT code. rev-vdW-DF2 made the structures and vibrations, from starts that learned potentials proposed, and r²SCAN+rVV10, optB88-vdW and RPBE are single points on those structures. optB88-vdW is close kin to rev-vdW-DF2, so their agreement shows little, and RPBE has no dispersion, so it binds large fragments too weakly. A star marks what is adsorbed. Each fragment is alone in its cell on a clean face, where a film that grows is crowded and rough. Energies are electronic, with no zero-point energy unless they say so. The slab is Ni56Si64, with its lowest 68 atoms held, in a cell of 1.54 nm² by 27.5 Å, with a dipole correction. Its k-mesh is 2×2 shifted for structures and 3×3 shifted for energies, which are extrapolated from a Gaussian smearing of 0.2 eV. Each energy had a search for lower electronic states. rev-vdW-DF2's also tested for a magnet, and the other methods have spin only where it found one. Wavenumbers are with the slab held still, so by the reduced mass the stretch of a bond to one of its atoms is too low, by up to about half where that atom is much the lighter. Reactants and products are each at their lowest found, and apart, from runs that aren't among those timed here. Atoms count as bonded within 1.22 times the sum of their covalent radii plus 0.1 Å, and hollows of different stacking aren't told apart.", "search": "The learned potential PET-MAD began 18 scans and 40 guesses with the bonds half made, and refined the lowest, which it also tried at 24 other places. Another learned potential climbed from 32 copies of the lowest tops. DFT tried 2 of the lowest paths, and a lower one may exist. Moves between sites and conformers are taken to be faster than the step. One calculator jumped between all these structures, which is the likely cause of any warning on its trajectory's energy.", "known_errors": ["Against 15 barriers of small molecules on Ru, Rh, Ir and NiAl, derived from measurements (three are those of functionals that match molecular beams, one of them RPBE), the mean absolute error was 0.41 eV (46% of the mean size) in rev-vdW-DF2, 0.50 (55%) in r²SCAN+rVV10, 0.35 (39%) in optB88-vdW and 0.16 (18%) in RPBE. On average rev-vdW-DF2 put the 7 from the gas 0.56 eV (77%) too low, the 5 splittings on the surface 0.29 eV (31%) too low and the 3 recombinations 0.28 eV (22%) too high. In rev-vdW-DF2, 29 differences between them of over 0.2 eV (0.87 on average) were 58% off, and 86% had the right sign. So rev-vdW-DF2 missed our pass mark (0.2 eV and 25%, with differences under 50% off and 85% right in sign). RPBE met it. Trends between faces are barely tested. No measured case had a halogen, a precursor or a large ligand, or was on Mo or a silicide.", "A random 162 steps were searched again on PET-MAD alone, about three times as hard and from another seed. In rev-vdW-DF2 its top was over 0.1 eV lower (about 14% of a typical barrier) in 24, and that much higher in 11. Only 10 of the lower ones were converged saddles that lead to the products, and those were at most 0.5 eV lower.", "As a test of the program alone, VASP made r²SCAN+rVV10 single points on the same structures for 1099 steps of smaller fragments without spin. Its barriers differed from our DFT code's by a mean 0.004 eV (0.6% of their mean size), and by at most 0.03."], "outcome": "The top is a saddle that was converged on DFT's forces, with a negative curvature along its mode. DFT relaxations from its two sides gave the structures before and after it. Those could stop at 0.05 eV/Å, so either may be a shelf and no true minimum.", "top_above_the_reactants_eV": {"rev-vdW-DF2": 0.54, "r²SCAN+rVV10": 0.61, "optB88-vdW": 0.51, "RPBE": 0.44, "range": "0.17 eV, 32% of their mean size (0.10 eV without RPBE)"}, "reaction_energy_eV": {"rev-vdW-DF2": -0.64, "r²SCAN+rVV10": -0.95, "optB88-vdW": -0.58, "RPBE": -0.81, "range": "0.37 eV, 50% of their mean size (0.37 eV without RPBE)", "signs": "agree"}, "rates": {"about": "By transition-state theory, at kT/h over the highest in free energy of the top and the two sides, with no tunnelling, diffusion or count of equivalent paths. Where two fragments meet, a constant is per site, and is to be multiplied by both coverages. The adsorbate's atoms vibrate harmonically on a rigid slab, with imaginary modes and those under 50 cm⁻¹ raised to that, which understates the entropy of what is loosely bound.", "°C": [200, 300, 400], "forward": {"rev-vdW-DF2_zero_point_change_to_the_top_eV": -0.03, "rev-vdW-DF2_prefactor_over_the_top_at_300_°C_per_s": "2.6e+13", "log10_rate_constant_per_s": {"rev-vdW-DF2": [7.9, 8.9, 9.7], "r²SCAN+rVV10": [7.2, 8.3, 9.1], "optB88-vdW": [8.3, 9.2, 9.9], "RPBE": [9.0, 9.9, 10.5], "range": [1.8, 1.6, 1.4], "range_without_RPBE": [1.1, 0.9, 0.8]}}, "backward": {"rev-vdW-DF2_zero_point_change_to_the_top_eV": -0.01, "rev-vdW-DF2_prefactor_over_the_top_at_300_°C_per_s": "2.6e+12", "log10_rate_constant_per_s": {"rev-vdW-DF2": [-0.1, 2.1, 3.7], "r²SCAN+rVV10": [-4.1, -1.2, 0.8], "optB88-vdW": [0.9, 2.9, 4.3], "RPBE": [-0.8, 1.5, 3.1], "range": [5.0, 4.1, 3.5], "range_without_RPBE": [5.0, 4.1, 3.5]}}}, "in_rev-vdW-DF2": {"apart": {"cyclo[C(CH2CH3)(SiI2)CHCHCHCH]*": "Si to 1 Ni; I to 1 Si; C to 1 Si (×4)", "(EtCp)*": "C to 1 Si (×3)", "SiI2*": "I to 1 Si; Si to 1 Ni and 3 Si"}, "along_the_path": {"before": {"eV_against_the_top_on_the_structures_mesh": -0.25, "parting_C8–Si9_Å": 1.96, "bonded": "Si to 1 Ni; C to 1 Si (×2)"}, "top": {"eV_against_the_top_on_the_structures_mesh": 0.0, "parting_C8–Si9_Å": 2.24, "bonded": "Si to 1 Ni; C to 1 Si (×3)"}, "after": {"eV_against_the_top_on_the_structures_mesh": -0.47, "parting_C8–Si9_Å": 3.33, "bonded": "Si to 1 Ni and 1 Si; I to 1 Si; C to 1 Si (×3)"}}, "at_the_top": {"bonds_to_the_slab_Å": {"Si9–Ni(s)": [2.2], "C12–Si(s)": [1.96], "C14–Si(s)": [1.92], "C16–Si(s)": [2.11]}, "own_bonds_Å": {"C1–C5": 1.52, "C5–C8": 1.52, "C8–Si9": 2.24, "Si9–I10": 2.56, "Si9–I11": 2.56, "C8–C12": 1.55, "C12–C14": 1.56, "C14–C16": 1.54, "C8–C18": 1.41, "C16–C18": 1.44}, "bader_charge_e": -1.42, "bader_charges_e": {"C1": 0.03, "C5": 0.06, "C8": -0.23, "Si9": 1.01, "I10": -0.43, "I11": -0.4, "C12": -0.58, "C14": -0.59, "C16": -0.41, "C18": -0.04}, "work_function_eV": {"clean": 4.92, "with_it": 4.38}, "d_band_centre_of_the_bonded_atoms_when_clean_eV": -2.01, "largest_move_of_a_slab_atom_Å": 0.41, "wavenumbers_cm-1": "124i 17 39 47 57 68 87 93 132 174 186 210 222 251 280 298 325 361 396 477 566 608 647 724 762 807 840 876 925 953 971 1002 1031 1042 1064 1087 1103 1160 1200 1216 1253 1269 1321 1372 1398 1437 1448 1450 2892 2903 2946 2953 2960 3007 3014 3028 3104", "structure_Å": "C1 0.00 0.00 5.31; H2 0.63 0.19 6.20; H3 -1.04 0.21 5.60; H4 0.08 -1.07 5.07; C5 0.46 0.89 4.16; H6 1.52 0.69 3.93; H7 0.41 1.95 4.48; C8 -0.35 0.83 2.87; Si9 -0.05 -1.17 1.91; I10 -1.54 -2.85 3.13; I11 2.27 -1.92 2.70; C12 0.01 1.89 1.80; H13 0.71 2.63 2.22; C14 -1.37 2.53 1.48; H15 -1.59 3.34 2.20; C16 -2.35 1.36 1.73; H17 -3.41 1.61 1.84; C18 -1.75 0.67 2.83; H19 -2.31 0.05 3.54; Ni(s) -0.36 -0.81 -0.24; Si(s) 0.77 1.31 0.09; Si(s) -1.64 3.29 -0.27; Si(s) -2.32 0.35 -0.13"}}, "notes": ["Whatever has over nine atoms other than H is in a wider cell than the rest. Each energy is taken against its own cell's clean slab."], "notes_on_the_results": {"doubts": ["SiI2* moves an atom of the slab by 0.88 Å, so it doesn't simply lie on the face as that was cut."]}, "run_times": ["a search for a fragment's poses with the learned potential PET-MAD (139 atoms): 1,223 s on 16 vCPUs (AMD EPYC).", "a search for a step's saddles with the learned potential PET-MAD (139 atoms): 2,479 s on 16 vCPUs (AMD EPYC).", "rev-vdW-DF2 search for a saddle and its ends in our DFT code, with the learned potential PET-MAD choosing the steps, 2 runs (139 atoms): 726 to 1,085 s each on 16 vCPUs (AMD EPYC).", "rev-vdW-DF2 relaxation of a slab in our DFT code (120 atoms): 55 s on 16 vCPUs (AMD EPYC).", "rev-vdW-DF2 single point on a slab in our DFT code, with a search for lower electronic states, 3 runs (120 to 139 atoms): 36 to 553 s each on 16 vCPUs (AMD EPYC).", "r²SCAN+rVV10 single point on a slab in our DFT code, with a search for lower electronic states, 2 runs (120 to 139 atoms): 214 to 290 s each on 16 vCPUs (AMD EPYC).", "optB88-vdW single point on a slab in our DFT code, with a search for lower electronic states, 2 runs (120 to 139 atoms): 69 to 315 s each on 16 vCPUs (AMD EPYC, Intel Xeon).", "RPBE single point on a slab in our DFT code, with a search for lower electronic states, 2 runs (120 to 139 atoms): 54 to 103 s each on 16 vCPUs (AMD EPYC, Intel Xeon).", "searches for saddles and their ends with a learned potential, and not DFT (139 atoms): 46 s on one shared H100.", "rev-vdW-DF2 force constants of an adsorbate by finite differences in our DFT code, 4 runs (139 atoms): 860 to 3,152 s each on 16 vCPUs (AMD EPYC, Intel Xeon)."]}